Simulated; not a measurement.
{"formula": "Ba2MgGa7", "space_group": "P-4m2", "property": "optical response and colour of a metal", "method": {"name": "r²SCAN", "program": "dft", "known_error": "In our tests on 21 metals, its reflectance near 633 nm missed the measured one by 4 percentage points in the median, but by 19 to 28 in copper, TiN and AuAl₂, and in an earlier test by 38 in VN."}, "notes": ["The spectrum is that of independent particles, without local fields or spin–orbit coupling. The free electrons' damping isn't calculated, but taken as 0.1 eV. The transitions between bands are smeared by 0.1 eV, and their lifetimes, which would smooth peaks and dips, are left out.", "A reflectance is a flat surface's at normal incidence, and the colour is that of its mirror reflection in daylight. They and ε are means over polarisations. The film is free-standing and has that mean ε, and the sunlight is AM1.5G. The sphere is far smaller than the wavelength, and a value for a range is a mean over photon energy.", "The lowest plasmon is taken as the first energy at which ε₁ rises through zero with an ε₂ under 2, or under 5 if that zero is sharp. The strongest peak of energy loss can lie far higher. Over 8 eV ε₁ often grazes zero, so the plasmon can be many eV wide, and another zero could have counted. Its energy hasn't been tested against measurement."], "values": {"unscreened_plasma_energy_of_free_electrons_eV": 3.65, "least_unscreened_plasma_energy_over_polarisations_eV": 2.11, "polarisation_of_plasmon_and_onset": "across c", "lowest_plasmon_eV": 11.96, "interband_onset_eV": null, "reflectance_percent": {"450 nm": 60, "550 nm": 57, "633 nm": 59, "650 nm": 58}, "permittivity_at_633_nm": {"ε1": 0.55, "ε2": 29}, "interband_ε2": {"0.5 eV": 62, "0.75 eV": 38, "1 eV": 28, "1.25 eV": 26, "1.5 eV": 23, "2 eV": 28, "3 eV": 17, "5 eV": 5.6}, "colour_CIELAB": {"L*": 81, "a*": 3, "b*": -2, "C*": 3}, "sunlight_absorbed_by_an_opaque_piece_percent": 40, "daylight_through_a_10_nm_film_percent": 18, "width_of_hyperbolic_range_eV": 0.0, "absorption_of_a_small_sphere_in_water_um2_per_um3": {"400 to 700 nm": 12, "700 to 1350 nm": 5.2}, "mean_interband_ε2_from_800_to_2500_nm": 32}, "structure": {"cell": {"a": 4.553, "c": 11.084}, "sites": [["Ba", "2g", 0, 0.5, 0.2598], ["Mg", "1a", 0, 0, 0], ["Ga", "1b", 0.5, 0.5, 0], ["Ga", "1c", 0.5, 0.5, 0.5], ["Ga", "1d", 0, 0, 0.5], ["Ga", "2g", 0, 0.5, 0.6263], ["Ga", "2g", 0, 0.5, 0.8624]], "relaxed_in": "r²SCAN", "starting_structure": "a calculated one from the Alexandria database"}, "ground_state": {"method": "r²SCAN", "program": "dft", "energy_above_hull_meV_per_atom": 0, "magnetic_order": "none"}, "notes_on_the_results": {"notes": ["The free electrons' plasma energy is 3.65 eV (4.2 across c and 2.1 along c). The plasmon is given for light polarised across c, where the crystal conducts best. That polarisation's ε₁ first rises through zero at 1.33 eV, but with an ε₂ of 20 that is too damped to count as a plasmon. The lowest zero that is sharp, or has little loss, is the plasmon at 11.96 eV.", "For light polarised across c, the ε₂ of the transitions between bands is already over 1 at 0.3 eV, the lowest energy that is looked at, so no onset is given. A clear window, in which it stays under 1 just above the plasmon, is looked for only where the plasmon lies under 5 eV.", "At 633 nm, depending on the polarisation, it reflects 61% across c and 56% along c, a contrast of 4 points by the unrounded values.", "The absorption of a small sphere of it in water has no strong, clear peak between 0.5 and 5 eV, but rises to 89 μm² per μm³ by 5 eV. The sphere's plasmon needs ε₁ near −3.5 and a small ε₂.", "From 0.79 eV to 1.33 eV, ε₁ is negative for one polarisation and positive for another, and that is the widest of several such stretches. But to count as hyperbolic it has to be larger in size than ε₂ in both, and no such range is 0.05 eV wide. Within that stretch it comes nearest at 0.99 eV, where ε is −16 + 30i across c and 15 + 28i along c."]}, "run_times": {"this_property": ["r²SCAN single point with independent-particle optics (10 atoms, 256 k-points, 128-point k-mesh for the optics, 136 bands, k·p interpolation between the k-points): 85 s on 4 vCPUs (AMD EPYC)."]}}